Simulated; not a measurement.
{"formula": "AgRuSbO6", "space_group": "C2/c", "property": "Bader charges", "method": {"name": "r²SCAN, with Bader's analysis of the density", "program": "our DFT code", "known_error": "In our tests on over 100 crystals, our DFT code's and VASP's mean charges of an element differed by 0.01 e in the median, and by about 0.3 e at most, in perchlorates, where our DFT code's match a calculation with all the electrons."}, "notes": ["A Bader charge is not an oxidation state: in a salt it's usually smaller, and in an alloy it also counts how the atoms share the space.", "Our own script averages the atoms' charges, and gives any maximum of the density on a bond between two like atoms of a non-metal or metalloid to those atoms.", "Electrons between the atoms, as in an electride, count as an atom's unless the density has a maximum there.", "The values leave out spin–orbit coupling.", "The remaining notes are on the crystal's structure and ground state.", "Without a U, r²SCAN can turn an insulating oxide or halide with moments into a metal.", "The magnetic orders were compared without spin–orbit coupling, which is strong on Ru, and can change which is lowest.", "r²SCAN can give a metal moments that are too large, or that the real one lacks, and can choose the wrong order."], "caution": "The crystal's structure or ground state is in some doubt; see the notes after the results.", "structure": {"cell": {"a": 5.331, "b": 8.862, "c": 9.552, "beta": 96.31}, "sites": [["Ag", "4a", 0, 0, 0], ["Ru", "4e", 0, 0.33, 0.25], ["Sb", "4e", 0, 0.665, 0.25], ["O", "8f", 0.1058, 0.4912, 0.1383], ["O", "8f", 0.1629, 0.1802, 0.1366], ["O", "8f", 0.1711, 0.1855, 0.6368]], "relaxed_in": "r²SCAN", "starting_structure": "a calculated one from the Alexandria database"}, "values": {"mean_charges_e": {"Ag": 1.12, "Ru": 2.13, "Sb": 3.02, "O": -1.05}, "mean_basin_volumes_Å3": {"Ag": 15.8, "Ru": 9.9, "Sb": 9.2, "O": 12.9}}, "ground_state": {"method": "r²SCAN", "program": "our DFT code", "energy_above_hull_meV_per_atom": 50, "magnetic_order": "ferrimagnetic", "kind_of_order_is_decided_in_this_method": false}, "notes_on_the_results": {"notes": ["The remaining notes are on the crystal's structure and ground state.", "The crystal's relaxation began in space group P-31c with 18 atoms in the primitive cell, and didn't keep that symmetry.", "The magnetic order is undecided, since the lowest states are too close to rank with confidence."]}, "run_times": {"this_property": ["Our DFT code, r²SCAN single point with Bader charges (18 atoms, 432 k-points, spin-polarised): 70 s on 16 vCPUs (AMD EPYC)."]}}